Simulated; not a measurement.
{"property": "capture of carriers at a defect's level", "host": "zircon, ZrSiO₄", "formula": "ZrSiO4", "space_group": "I4_1/amd", "defect": "N on a site of O", "symbol": "N_O", "level": "(+1/0)", "series": ["Capture at the levels of N_O in zircon, ZrSiO₄", "Capture at the (+1/0) level of N_O in zircon, ZrSiO₄, alone and with a neighbouring defect", "Capture at the (+1/0) level of defects on a site of O in zircon, ZrSiO₄", "Capture at the (+1/0) level of N on an anion's site, in several hosts"], "method": "Every value is calculated by DFT, and not measured, in our plane-wave PAW DFT code. Each is under its method's name: the screened hybrid HSE06; DD-r²SCAN, which is r²SCAN with a share of 1/ε∞ = 0.257 of unscreened exact exchange; the middle-range hybrid HISS; or plain r²SCAN, whose gap is too narrow. The cell has 180 sites, on r²SCAN's lattice, with one mean-value k-point and smooth cutoffs centred on 510 eV (HSE06 and HISS) and 540 eV (DD-r²SCAN and r²SCAN). Each charge's start came from a search of many sites, shapes and spins in r²SCAN and HSE06, on an earlier build. HSE06 relaxed those starts. To find two states that a downhill path joins, one charge's structure is then given the other charge and relaxed. Each method relaxed both states at those spins, and followed each along the line through the minima, with closed shells kept unpolarised. Lower electronic states were searched for at both minima's structures, and not at the other points. The points take a looser SCF tolerance than the default, which moved a test's energy by under 0.2 meV. Where the carrier leaves its orbital on the defect, the difference of the two curves is extended as a straight line. Levels have Kumagai and Oba's correction (Phys. Rev. B 89, 195205), and count from that method's own band edges. The ions beyond the cell are added, as a second vibration that a point charge displaces, to the relaxation energies, Huang–Rhys factors, light, barriers and cross-sections. Cross-sections follow Alkauskas, Yan and Van de Walle (Phys. Rev. B 90, 075202), on each method's anharmonic curves. All take HSE06's electron–phonon coupling with the bands within 26 meV of the edge, uncorrected for the cell's charge, and a point charge's Sommerfeld factor at HSE06's harmonic mean mass. That analysis is by our own code. There is no spin–orbit coupling, dispersion term, vibrational entropy or narrowing of the gap by vibrations.", "lab_check": {"result": "This kind missed most of the marks that were set before it was compared with measurements. Only its levels passed. The figures are HSE06's, mostly for Si, Ge and GaN, and no gate oxide or silicon nitride was checked.", "levels": "Passed in HSE06 and DD-r²SCAN, and missed in the other two. 55 of 57 were found, and missed by 0.13 eV on average (10% of the gap), and by up to 0.67. DD-r²SCAN's missed by 0.13, HISS's by 0.18 and r²SCAN's by 0.28. Differences within a host missed by 0.14 eV, which is 90% of their mean size, though those over 0.2 eV had the right sign in 93% of pairs. The only three in oxides (Ga₂O₃ and ZnO) were all about 0.4 eV too shallow (34 to 71% of their depth). HSE06's gaps of GaN and AlN are 8% too narrow, and the other hybrids' 5 to 16% too wide. Oxides' gaps may be further off.", "relaxation_energies": "Missed. 20 were too large by 0.17 eV on average (53% of the measured mean), as an offset and not a factor, and the other hybrids' were larger still. In GaN about 0.07 eV of that comes from how the measured ones are defined. Changes within a host were good to 28%, and those over 0.1 eV had the right sign in 96% of pairs. Ten phonon energies were 37% too low, largely as they leave out the ions beyond the cell.", "light": "Missed. All 16 energies were too low, by 0.45 eV on average (17%; DD-r²SCAN's missed by 12% and HISS's by 11%) and by up to 1.3 in ZnO, though changes over 0.2 eV within a host all had the right sign. Ten widths in GaN were within 11% on average, but their order was unreliable.", "cross_sections": "Missed badly. 30 of 44 got a value. The 16 that release under three times their relaxation energy were off by a median factor of 10, and by up to 10⁵. The other 14 were off by a median factor of about 6,000, and by up to 10¹⁰ or more, nearly all too low, as were all 7 at attractive centres.", "barriers": "Missed. The cross-sections' own had a value for only 11, which missed by 0.02 eV on average, or as much as their size. Of the 16 classical barriers on the curves, 8 were under 0.1 eV, and the rest were 0.12 to 2.3 eV. So a high barrier or a small cross-section here doesn't show that the real capture is slow."}, "known_error": "A random sample, of 69 levels of 25 defects, was repeated in HSE06 in a cell about twice as large, at one k-point. In gaps over 2 eV the levels moved by 0.3% of the gap on average, the relaxation energies by 1.5% of their mean and the barriers by 5% of theirs. In narrower gaps those were 1.3%, 7% and 27%, the last mostly in a few cases. Cross-sections typically moved under twofold, but at worst by over 10⁵ (in Ge). By the later, fuller set of those repeats, about one in nine distances between the minima, and one in seven Huang–Rhys factors, moved by 10% or more. Searching 26 crossings in all coordinates changed their barriers by about 20% of their mean, and lowered 5 by over 0.1 eV. In a small cell, VASP's HSE06 repeated 172 sums of the two relaxation energies to 0.3% of their mean in the wider gaps, and to 0.5% in the narrower. In one more it ended in another electronic state, and was 55% higher. A barrier that rests on an extended curve is rough. Searching 61 defects again, with three times the random moves, found a lower state at 7 of their 183 stable charges (4%).", "definitions": "Q is the mass-weighted distance along the straight line from the higher charge's minimum (x = 0) to the lower's (x = 1). A charge's relaxation energy is its energy at the other's structure above its own minimum. Its phonon energy is from the cell's curvature along Q about that minimum, and its Huang–Rhys factor counts the phonons in its relaxation. A barrier on the curves is the least classical energy at which the two states meet, with the carrier at its band's edge. Tunnelling or a crossing off the line can make a real activation energy far lower, and a repulsive centre's field adds to it. Marcus's is (released − λ)²/4λ, for the mean relaxation energy λ, where the two are within twofold. A capture is inverted if it releases more than the final charge's relaxation energy. Light's energies are vertical ones, between the level and that band's edge. They're given where they lie in the gap and both charges keep the carrier on the defect, and don't show that it glows. A width is at half height, for a Gaussian. It takes one vibration along the line for all those in the cell, and so is narrower than they would give wherever soft and stiff ones both take part. A cross-section is for direct capture by many phonons alone, into one final structure, and is the coefficient over √(3kT/m), with the density-of-states mass. It leaves out capture through excited or hydrogen-like states, other vibrations, Auger capture and light, so a real one can be far larger. The carrier is taken to be in its band, though many oxides trap holes by themselves. A host's atom between the sites, with an empty site beside it, has sometimes just swung aside by about 1 Å, with its bonds whole. A small v is a vacancy.", "notes_with_values_in_HSE06_unless_they_name_another_method": ["Some of these results are doubtful; see the notes after them."], "band_gap_eV": {"HSE06": 6.46, "DD-r²SCAN": 7.68, "HISS": 7.42, "r²SCAN": 5.24}, "level_above_valence_band_eV": {"HSE06": 1.48, "DD-r²SCAN": 1.83, "HISS": 1.93, "r²SCAN": 0.43}, "distance_between_the_minima_u½Å": {"HSE06": 5.51, "DD-r²SCAN": 5.5, "HISS": 5.57, "r²SCAN": 5.32}, "longest_move_of_an_atom_Å": {"HSE06": 0.89, "DD-r²SCAN": 0.89, "HISS": 0.91, "r²SCAN": 0.86}, "part_of_each_relaxation_energy_from_ions_beyond_the_cell_eV": 0.29, "states": [{"charge": 1, "net_spin_μB": 0, "structure_in_HSE06": "One N lies 0.52 Å from a 3-fold site of O, with 1 O at 1.50 Å, 1 Si at 1.76 Å and 2 Zr at 2.27 to 2.31 Å. Of the host's other atoms, these have drawn apart: O–Zr from 2.27 to 3.23 Å.", "relaxation_energy_eV": {"HSE06": 2.13, "DD-r²SCAN": 2.24, "HISS": 2.47, "r²SCAN": 1.3}, "phonon_energy_meV": {"HSE06": 79, "DD-r²SCAN": 78, "HISS": 84, "r²SCAN": 70}, "Huang_Rhys_factor": {"HSE06": 26.0, "DD-r²SCAN": 28.0, "HISS": 29.0, "r²SCAN": 17.0}}, {"charge": 0, "net_spin_μB": 1, "structure_in_HSE06": "One N lies on a 3-fold site of O, with 1 Si at 1.71 Å and 2 Zr at 2.19 to 2.28 Å.", "relaxation_energy_eV": {"HSE06": 4.58, "DD-r²SCAN": 5.02, "HISS": 5.1, "r²SCAN": 4.36}, "phonon_energy_meV": {"HSE06": 38, "DD-r²SCAN": 39, "HISS": 39, "r²SCAN": 37}, "Huang_Rhys_factor": {"HSE06": 120.0, "DD-r²SCAN": 130.0, "HISS": 130.0, "r²SCAN": 110.0}}], "electron_capture": {"reaction": "N_O(+1) + e⁻ → N_O(0)", "centre": "attractive", "energy_released_eV": {"HSE06": 4.98, "DD-r²SCAN": 5.85, "HISS": 5.49, "r²SCAN": 4.81}, "barrier_rests_on_an_extended_curve_in": "HSE06, DD-r²SCAN, HISS and r²SCAN", "barrier_on_the_curves_eV": {"HSE06": 0.0, "DD-r²SCAN": "0.0 to 0.2, by where the extension begins", "HISS": 0.0, "r²SCAN": 0.01}, "emitted_light_eV": {"HSE06": 0.4, "DD-r²SCAN": 0.84, "HISS": 0.39, "r²SCAN": 0.44}, "no_cross_section": "No usable electron–phonon coupling was obtained."}, "hole_capture": {"reaction": "N_O(0) + h⁺ → N_O(+1)", "centre": "neutral", "energy_released_eV": {"HSE06": 1.48, "DD-r²SCAN": 1.83, "HISS": 1.93, "r²SCAN": 0.43}, "absorbed_light_that_frees_the_carrier_eV": {"HSE06": 6.06, "DD-r²SCAN": 6.84, "HISS": 7.03, "r²SCAN": 4.79}, "doubts_on_the_cross_section": "The coupling along the line is very weak, as it is where symmetry forbids it, so other vibrations, or a band just past the edge, may carry the capture. The coupling was taken at a minimum beyond the stretch over which the curves follow one orbital, so it may be another orbital's.", "direct_multiphonon_cross_section_at_300_K_cm²": {"HSE06": 1.7e-19, "DD-r²SCAN": 1.7e-16, "HISS": 8.4e-18, "r²SCAN": 1.3e-24}, "its_range_among_the_hybrids_in_decades": 3.0, "in_HSE06": {"coupling_eV_per_u½Å": 0.0036, "coupling_taken_at": "N_O(+1)", "Sommerfeld_factor_at_300_K": 1.0, "coefficient_at_300_K_cm³_per_s": 1e-12, "cross_section_cm²": {"150 K": 9.9e-23, "450 K": 2.7e-18}, "its_activation_energy_near_300_K_eV": 0.21}}, "agreement_between_methods": {"the_level_lies": {"in the gap's lower half": "HSE06, DD-r²SCAN, HISS and r²SCAN"}, "the_lower_barrier_on_the_curves_is": {"the electron's": "HSE06, HISS and r²SCAN"}, "the_electron's_capture_is": {"inverted": "HSE06, DD-r²SCAN, HISS and r²SCAN"}, "the_hole's_capture_is": {"not inverted": "HSE06, DD-r²SCAN, HISS and r²SCAN"}, "range_of_λ_among_the_hybrids_as_percent_of_its_mean": 12}, "atoms_in_HSE06": {"orbital_that_takes_the_carrier": "By Löwdin's projections at x = 0.5 and one k-point, which can make like atoms differ, it has 60% on N1 (mostly p) and 20% on O1 (mostly p), and 1% on the half of the atoms that is furthest from the defect.", "bonds_and_near_distances_that_change_most_Å_from_+1_to_0": ["O1–N1 1.498 → 2.829", "O1–Zr3 3.229 → 2.290", "Zr4–O6 2.528 → 2.142", "Zr2–N1 2.313 → 2.187", "O6–Zr3 2.145 → 2.269", "Zr1–O5 2.041 → 2.132"], "columns": "atom | place at x = 0, in Å from the defect's middle | move to x = 1, in Å | moments at x = 0 and 1, in μB | Bader charges likewise", "nearest_atoms": ["N1 | 0.00 0.00 0.00 | 0.14 -0.49 0.10 | 0.00 0.75 | -1.12 -1.43", "O1 | -0.61 1.13 -0.77 | -0.47 0.46 -0.61 | 0.00 0.02 | -1.11 -1.52", "Si1 | -1.22 -0.40 1.20 | 0.06 -0.09 0.01 | 0.00 0.06 | 3.27 3.27", "Zr1 | -1.13 -0.64 -1.86 | 0.05 0.15 0.04 | 0.00 0.01 | 2.74 2.78", "Zr2 | 2.24 -0.45 -0.35 | 0.04 -0.04 0.01 | 0.00 0.03 | 2.79 2.78", "O2 | -2.40 -0.56 0.12 | 0.05 0.07 0.00 | 0.00 0.01 | -1.53 -1.53", "O3 | 1.01 -0.53 -2.25 | 0.02 0.04 -0.01 | 0.00 0.01 | -1.53 -1.53", "O4 | -1.22 0.76 2.33 | 0.09 -0.03 -0.05 | 0.00 0.01 | -1.53 -1.53", "O5 | -1.05 -2.62 -1.38 | -0.02 0.05 0.00 | 0.00 0.02 | -1.52 -1.52", "O6 | -1.05 3.66 -1.45 | -0.03 0.38 0.06 | 0.00 0.00 | -1.55 -1.53", "Zr3 | -1.07 2.88 -3.45 | -0.01 -0.06 0.14 | 0.00 0.00 | 2.81 2.81", "Zr4 | -1.08 6.16 -1.80 | -0.01 -0.03 -0.01 | 0.00 0.00 | 2.81 2.81"]}, "curves_in_HSE06": {"columns": "x | Q in u½Å | the cell's energy in eV above its own minimum, of N_O(+1) | of N_O(0). Brackets mark a point that the curve leaves out, as one charge's electrons are changing their state there or before it, and a dash one that wasn't obtained.", "points": ["-0.27 | -1.47 | 2.676 | –", "-0.21 | -1.18 | 1.456 | –", "-0.15 | -0.85 | 0.626 | –", "-0.12 | -0.63 | 0.313 | (4.959)", "0.00 | 0.00 | 0.000 | (4.290)", "0.12 | 0.69 | 0.195 | 3.252", "0.25 | 1.38 | 0.577 | 2.226", "0.38 | 2.06 | 0.976 | 1.487", "0.50 | 2.75 | 1.313 | 0.959", "0.62 | 3.44 | 1.554 | 0.562", "0.75 | 4.13 | 1.694 | 0.266", "0.88 | 4.82 | 1.761 | 0.072", "1.00 | 5.51 | 1.835 | 0.000", "1.18 | 6.49 | 2.121 | 0.182", "1.32 | 7.25 | 2.623 | 0.644", "1.45 | 7.96 | 3.448 | 1.448", "1.57 | 8.63 | 4.661 | 2.653"]}, "host_crystal": {"primitive_cell_Å": ["3.3114 3.3114 2.9940", "-3.3114 -3.3114 2.9940", "3.3114 -3.3114 -2.9940"], "supercell_matrix": [[-3, -2, -2], [2, 0, -1], [0, -1, 2]], "nearest_image_Å": 13.8, "means_over_directions_in_r²SCAN": {"optical_permittivity": 3.89, "static_permittivity": 12.4, "mean_longitudinal_optical_phonon_meV": 97}, "masses_of_one_band_and_valley_in_HSE06": {"electron": {"density_of_states": 4.3, "harmonic_mean": 3.1}, "hole": {"density_of_states": 3.8, "harmonic_mean": 2.2}}}, "notes_on_the_results": {"notes_with_values_in_HSE06_unless_they_name_another_method": ["N_O(+1) is never the lowest charge (a negative U), by at least 0.12 eV: +4 and 0 are equal at 1.60 eV from the valence band's edge.", "The search for starts, in HSE06 or r²SCAN, met a state well under its own lowest N_O(+1), at this charge or another, in which the host had rearranged further or another defect had formed. That state wasn't taken as a start.", "In r²SCAN the search's lowest N_O(+1) had a net spin of 2 μB, but that method's values here are at HSE06's spin.", "At the other charge's structure N_O(+1) has a lower electronic state than the one whose values are given: by 0.75 eV in HSE06 (net spin 2 μB), 1.06 eV in DD-r²SCAN (net spin 2 μB), 1.01 eV in HISS (net spin 2 μB) and 0.57 eV in r²SCAN (net spin 2 μB).", "In HSE06, DD-r²SCAN, HISS and r²SCAN the carrier changes its orbital on the defect between the minima. The curves keep to one orbital, so barriers beyond that change are less sure.", "In HSE06, DD-r²SCAN, HISS and r²SCAN an atom moves by over 0.6 Å, so one straight vibration describes the change only roughly."]}, "run_times": ["HSE06 relaxation and search for lower electronic states in our DFT code, 3 runs (180 atoms): 25 to 37 s each on one H100.", "HSE06 in our DFT code: both charges' relaxations, the points of both curves, and the searches for lower electronic states (180 atoms): 302 s on one H100.", "HSE06 relaxation of the perfect supercell, and band edges in the primitive cell, in our DFT code (180 atoms): 14 s on one H100.", "HSE06 electron–phonon couplings with the band edges in our DFT code (180 atoms): 112 s on one H100.", "DD-r²SCAN in our DFT code: both charges' relaxations, the points of both curves, and the searches for lower electronic states (180 atoms): 486 s on one H100.", "DD-r²SCAN relaxation of the perfect supercell, and band edges in the primitive cell, in our DFT code (180 atoms): 16 s on one H100.", "HISS in our DFT code: both charges' relaxations, the points of both curves, and the searches for lower electronic states (180 atoms): 378 s on one H100.", "HISS relaxation of the perfect supercell, and band edges in the primitive cell, in our DFT code (180 atoms): 27 s on one H100.", "r²SCAN in our DFT code: both charges' relaxations, the points of both curves, and the searches for lower electronic states (180 atoms): 1,335 s on 32 vCPUs (AMD EPYC 9755).", "r²SCAN relaxation of the perfect supercell, and band edges in the primitive cell, in our DFT code (180 atoms): 18 s on 32 vCPUs (AMD EPYC)."]}